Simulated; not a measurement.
{"formula": "CrOCl", "space_group": "Pmmn", "property": "the elastic constants, and the bulk, shear and Young's moduli, in a hybrid", "method": {"name": "small strains in a hybrid, starting from the crystal as relaxed in PBE0", "program": "dft", "run_in": "PBE0", "as_run": ["The DFT code strained the relaxed crystal in PBE0. Its stresses aren't corrected for its coarse k-mesh, since we make no such correction for a magnetic insulator."], "by_quantity": ["bulk modulus: PBE0, Hill's mean"], "in_general": "The crystal is strained slightly along each independent direction, in the hybrid that relaxed it and its own magnetic order. Each cell's atoms are relaxed on a coarse k-mesh, and r²SCAN's change of stress on a fine one corrects for that, except in a magnetic or correlated insulator, or where a strain nearly closes r²SCAN's gap. The moduli are Hill's means at 0 K. The DFT code relaxes the crystal and each strained cell's atoms, and gives the stresses. Our own scripts combine them and fit the constants."}, "notes": ["The DFT code strained the relaxed crystal in PBE0. Its stresses aren't corrected for its coarse k-mesh, since we make no such correction for a magnetic insulator."], "caution": "Some of these results are doubtful; see the notes after them.", "structure": {"origin_choice": 2, "cell": {"a": 3.188, "b": 3.86, "c": 8.718}, "sites": [["Cr", "2a", 0.25, 0.25, 0.0957], ["O", "2b", 0.25, 0.75, 0.0468], ["Cl", "2b", 0.25, 0.75, 0.7104]], "relaxed_in": "PBE0", "starting_structure": "a calculated one from the Materials Project"}, "values": {"bulk_modulus_in_GPa": 27, "shear_modulus_in_GPa": 19, "Young's_modulus_in_GPa": 46}, "notes_on_the_results": {"notes": ["Elastic constants in GPa (atoms relaxed under strains of about 1%, x along a and y in the plane of a and b): C₁₁ = 171, C₁₂ = 28.0, C₁₃ = 1.0, C₂₂ = 227, C₂₃ = 1.2, C₃₃ = 2.5, C₄₄ = 0.7, C₅₅ = 0.8, C₆₆ = 57.4.", "A polycrystal, by Hill's mean: bulk modulus 26.8 GPa, shear modulus 19.0 GPa, Young's modulus 46.1 GPa, Poisson's ratio 0.21. The crystal is so anisotropic that the mean is only a rough guide, since Reuss's and Voigt's bounds put the bulk modulus between 2.5 and 51.1 GPa and the shear modulus between 1.5 and 36.4 GPa."]}, "run_times": {"this_calculation": ["PBE0 relaxation in a fixed cell for the elastic constants, 7 runs (6 atoms, 64 k-points, spin-polarised): from 13 s (1 step) to 43 s (4 steps) on 16 vCPUs (AMD EPYC), summing to 3.2 min."]}}